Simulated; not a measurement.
{"formula": "Cm3NbO7", "space_group": "Cmcm", "property": "relaxed structure and formation energy", "method": {"name": "r²SCAN", "program": "dft", "known_error": "On compounds of Pa to Cm in our tests, with or without rVV10, it missed over 50 measured formation enthalpies by 0.07 to 0.08 eV per atom and 147 volumes by 2.2% on average."}, "notes": ["DFT took every step of the relaxation. No distortion of lower symmetry was looked for, except any that an order of spins or orbitals brings, so the crystal may be unstable against one.", "The values with spin–orbit coupling rest on a further run, with no atom moved and the spins started along c. All the others leave it out. With Pa to Cm we haven't tested the coupling's effect on the formation energy against measurement, and it can differ much between functionals and between programs.", "The hull is built from a list of measured and predicted phases of these elements, in the same method. Most of those were relaxed by a learned potential and then loosely by DFT, which in a few left the potential's cell as it was.", "In our tests the cohesive energies of 22 transition metals missed by 0.4 eV per atom on average, and a compound carries its elements' errors in proportion.", "In our tests the cohesive energies of Th to Cm missed by up to 1 eV per atom.", "The density takes Cm's mass number as 247.", "A label such as Cm1 counts that element's sites, in the structure's order.", "Nearly all the compounds of Cm from which the hull is built are copies of like elements' compounds, so a missing competing phase is likelier than usual.", "Curium has no stable isotope, so this crystal is radioactive.", "The gap in r²SCAN is typically 20 to 30% too narrow, by our tests.", "With spin–orbit coupling a gap in r²SCAN is usually too narrow, so it needn't be nearer the real one than the gap without.", "r²SCAN can choose the wrong magnetic order, or give one to a crystal that really has none."], "structure": {"cell": {"a": 7.587, "b": 10.784, "c": 7.67}, "sites": [["Cm", "4a", 0, 0, 0], ["Cm", "8g", 0.2324, 0.2682, 0.25], ["Nb", "4b", 0, 0.5, 0], ["O", "4c", 0, 0.1345, 0.25], ["O", "4c", 0, 0.44, 0.25], ["O", "4c", 0, 0.8701, 0.25], ["O", "16h", 0.1924, 0.3776, 0.5313]], "relaxed_in": "r²SCAN", "before_relaxation": {"source": "a guess, made by putting other elements into another crystal's structure, with its cell estimated from like compounds, by learned potentials and a fit to DFT's volumes", "space_group": "Cmcm", "cell": {"a": 7.58, "b": 10.761, "c": 7.672}, "sites": [["Cm", "4a", 0, 0, 0], ["Cm", "8g", 0.2325, 0.2676, 0.25], ["Nb", "4b", 0, 0.5, 0], ["O", "4c", 0, 0.1361, 0.25], ["O", "4c", 0, 0.4338, 0.25], ["O", "4c", 0, 0.8707, 0.25], ["O", "16h", 0.1971, 0.3758, 0.5316]]}}, "values": {"formation_energy_eV_per_atom": -3.408, "energy_above_hull_meV_per_atom": 8, "cohesive_energy_eV_per_atom": 6.83, "band_gap_eV": 2.38, "gap_is_direct": true, "least_direct_gap_eV": 2.38, "density_g_per_cm3": 10.01, "volume_Å3_per_atom": 14.26, "magnetic_order": "antiferromagnetic", "kind_of_order_is_decided_in_this_method": true, "net_moment_μB_per_formula_unit": 0.0, "formation_energy_with_spin_orbit_eV_per_atom": -3.388, "band_gap_with_spin_orbit_eV": 1.89, "dimensions_of_bonding": 3, "is_polar": false, "nearest_neighbours_Å": {"Nb–O": 1.98, "Cm–O": 2.28}, "neighbours": {"Cm1": "8 O (2 at 2.37, 2 at 2.40 and 4 at 2.69 Å) [distorted CmO₈ cube]", "Cm2": "7 O at 2.28 to 2.56 Å", "Nb": "6 O (4 at 1.98 and 2 at 2.02 Å) [NbO₆ octahedron, angles 84 to 96°]", "O1 and O3": "4 Cm at 2.28 to 2.40 Å", "O2": "2 Nb at 2.02 Å (143° apart) and 2 Cm at 2.56 Å", "O4": "1 Nb at 1.98 Å and 3 Cm (1 at 2.37, 1 at 2.48 and 1 at 2.69 Å)"}, "shortest_distances_of_other_pairs_Å": {"Cm–Cm": 3.53, "Cm–Nb": 3.61, "Nb–Nb": 3.84}, "lowest_mixture_of_other_formulas": [{"formula": "CmNbO4", "space_group": "C2/c", "share_of_atoms": 0.545, "formation_energy_eV_per_atom": -3.325, "structure_is_by_analogy": true}, {"formula": "Cm2O3", "space_group": "Ia-3", "share_of_atoms": 0.455, "formation_energy_eV_per_atom": -3.499, "structure_is_by_analogy": true}], "energy_above_that_mixture_meV_per_atom": -4}, "notes_on_the_results": {"notes": ["Through its 8 O, Cm1 shares edges with 10 Cm and 2 Nb. Through its 7 O, Cm2 shares edges with 7 Cm and 2 Nb, and corners with 1 Cm and 2 Nb. Through its 6 O, Nb shares edges with 6 Cm, and corners with 4 Cm and 2 Nb (Nb–O–Nb 143°).", "The formation energy is relative to antiferromagnetic distorted double hcp Cm, bcc Nb and O₂ molecules.", "The crystal lies 8 meV per atom above another structure of this formula, one built by analogy with a form of Sm₃NbO₇, in space group Pnma. That structure has a formation energy of −3.416 eV per atom and 14.3 Å³ per atom, and is listed with 44 atoms in its primitive cell. On its own mesh of k-points, that structure's gap is 2.2 eV in r²SCAN (a full calculation may find another magnetic order, and a gap that differs by about 1 eV).", "The relaxed crystal is itself among the listed phases, one built by analogy with a form of Gd₃NbO₇.", "The band gap is direct, at Γ. The valence bands are as high at the zone-boundary point k = (0.5, 0.5, 0.5), to within 0.01 eV. The conduction bands are as low at the zone-boundary point k = (0.5, 0.5, 0), to within 0.01 eV. Here k is in the reciprocal axes of the conventional cell."]}, "run_times": {"relaxation_and_ground_state": ["r²SCAN single point, 12 runs (22 atoms, spin-polarised): from 56 s to 2.7 min (both of those: 36 k-points, light settings) on 4 vCPUs (Intel Xeon), summing to 20 min.", "r²SCAN single point, 12 runs (spin-polarised): from 34 s (22 atoms, 36 k-points, light settings) to 2.8 min (22 atoms, 128 k-points) on 16 vCPUs, summing to 14 min.", "r²SCAN relaxation (22 atoms, 36 k-points, spin-polarised, 7 steps): 95 s on 16 vCPUs (Intel Xeon).", "r²SCAN single point with band energies, 4 runs (22 atoms, spin-polarised): from 24 s (3×3×3 k-mesh, bands at 13 k-points) to 2.9 min (128 k-points, bands at 74 k-points) on 16 vCPUs, summing to 8.8 min.", "r²SCAN+SOC single point with band energies, 2 runs (22 atoms, 3×3×3 k-mesh): 4.0 min (bands at 13 k-points) and 28 min (with a search for the band edges over many further k-points) on 16 vCPUs (Intel Xeon).", "Together these used 17 vCPU-hours."]}}